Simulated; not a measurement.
{"formula": "V4GaC3", "space_group": "P6_3/mmc", "property": "core-level shift in X-ray photoemission", "of": {"line": "C 1s", "reference": "graphite, in space group 194"}, "method": {"name": "r²SCAN without spin–orbit coupling, with a core electron lifted to the Fermi level on one atom in a supercell of 144 atoms, and the valence electrons relaxed (ΔSCF). Our own script subtracts the reference crystal's result", "program": "VASP 6.6.1", "known_error": "In our tests on 43 lines of metals it missed the measured shifts by 0.3 eV on average, and Pd's and Pt's in intermetallics were about 0.6 too high."}, "notes": ["The sites of C are numbered as the structure lists them, and a value without a site is the mean over its atoms.", "A positive shift is a higher binding energy than the reference's. The initial-state part is from the level's depth in the ground state, and the screening part is positive where the hole is screened less well than in the reference. Satellites, vibrations and surfaces are left out.", "The level's depth is from the crystal's own cell, and the screening part from two runs of the supercell with the same settings, with the hole and without. There the hole's atom is a species of its own, and the others may have softer PAW files.", "The reference was calculated at its measured structure."], "values": {"binding_energy_from_the_fermi_level_eV": 282.61, "binding_energy_shift_eV": -1.79, "initial_state_part_eV": -0.53, "screening_part_eV": -1.26, "binding_energy_from_the_fermi_level_by_site_eV": {"C1": 282.45, "C2": 282.69}, "binding_energy_shift_by_site_eV": {"C1": -1.95, "C2": -1.71}, "initial_state_part_by_site_eV": {"C1": -0.54, "C2": -0.53}, "screening_part_by_site_eV": {"C1": -1.41, "C2": -1.19}, "counted_from": "the Fermi level", "reference_counted_from": "the Fermi level"}, "structure": {"cell": {"a": 2.916, "c": 22.451}, "sites": [["V", "4e", 0, 0, 0.1557], ["V", "4f", "1/3", "2/3", 0.0549], ["Ga", "2c", "1/3", "2/3", 0.25], ["C", "2a", 0, 0, 0], ["C", "4f", "1/3", "2/3", 0.6088]], "relaxed_in": "r²SCAN", "starting_structure": "a calculated one, made by putting other elements into a structure from the Materials Project or the Crystallography Open Database and relaxing it with the learned potential PET-OMat"}, "ground_state": {"method": "r²SCAN", "program": "our DFT code", "energy_above_hull_meV_per_atom": 0, "magnetic_order": "none"}, "run_times": {"this_property": ["VASP, r²SCAN ground state with its core levels, 2 runs: 23 s (4 atoms, 7,290 k-points) and 6.4 min (16 atoms, 867 k-points) on 16 vCPUs (AMD EPYC).", "VASP, r²SCAN ΔSCF core-level binding energy from a ground state and a core-hole run, 3 runs: from 6.3 min (96 atoms, 48 k-points) to 2.6 h (144 atoms, 32 k-points) on 16 vCPUs, summing to 4.6 h.", "Together these used 75 vCPU-hours.", "Its runs, timed or not, include those on its reference."]}}